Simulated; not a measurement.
{"formula": "W2TeSe3", "space_group": "Pm", "property": "electric field gradients and quadrupole couplings", "method": {"name": "r²SCAN+rVV10", "program": "dft", "known_error": "In our tests on 74 crystals, 83 quadrupole couplings of various elements lay typically 10% from the measured ones, and within 25% four times in five, though small ones can be far off."}, "notes": ["The gradients are for atoms at rest. Vzz is the tensor's principal value of largest size. A site's number counts its element's sites in the structure's order.", "Spin–orbit coupling is left out, which can move the gradients at and beside W and Te. In our tests it moved some heavy elements' by next to nothing, and Bi's in Bi₂Se₃ by over half.", "We haven't compared a gradient at W1 and W2 with measurement, so the known error doesn't cover it."], "caution": "Some of these results are doubtful; see the notes after them.", "structure": {"cell": {"a": 6.071, "b": 3.33, "c": 6.783, "beta": 89.83}, "sites": [["W", "1a", 0, 0, 0], ["W", "1b", 0.3658, 0.5, 0.0262], ["Te", "1a", 0.6142, 0, 0.773], ["Se", "1a", 0.269, 0, 0.288], ["Se", "1b", 0.1018, 0.5, 0.7392], ["Se", "1b", 0.7603, 0.5, 0.2063]], "relaxed_in": "r²SCAN+rVV10", "starting_structure": "a calculated one from the Open Quantum Materials Database"}, "values": {"sites": {"W1": {"Vzz_1e21_V_per_m2": -12.4, "asymmetry": 0.92}, "W2": {"Vzz_1e21_V_per_m2": -17.0, "asymmetry": 0.59}, "Te": {"Vzz_1e21_V_per_m2": 42.7, "asymmetry": 0.69}, "Se1": {"Vzz_1e21_V_per_m2": -6.67, "asymmetry": 0.79, "Vzz_axis": "at 49° to its shortest bond (to W)"}, "Se2": {"Vzz_1e21_V_per_m2": -6.26, "asymmetry": 0.13, "Vzz_axis": "at 47° to its shortest bond (to W)"}, "Se3": {"Vzz_1e21_V_per_m2": -13.4, "asymmetry": 0.29, "Vzz_axis": "at 72° to its shortest bond (to W)"}}}, "ground_state": {"method": "r²SCAN+rVV10", "program": "dft", "energy_above_hull_meV_per_atom": 61, "magnetic_order": "none"}, "notes_on_the_results": {"notes": ["By Löwdin's projections, Se1's p orbital along the axis of Vzz holds 1.48 electrons, and the two across it 1.39 each on average; Se2's p orbital along the axis of Vzz holds 1.48 electrons, and the two across it 1.39 each on average; Se3's p orbital along the axis of Vzz holds 1.60 electrons, and the two across it 1.41 each on average. These counts move charge from anions to cations, so they compare only between sites with like neighbours, and to about 0.03 electron. In our tests an imbalance of under 0.2 electron followed the gradient poorly.", "At W1, W2 and Te, a coarser mesh of k-points may change the gradient by up to a quarter, or by 0.04 × 10²¹ V/m² where it is small.", "Where the asymmetry is near 1, Vzz's sign and axis say little.", "The remaining notes are on the crystal's structure and ground state.", "Another structure of this formula, one from the Materials Project in space group P3m1, lies 29 meV per atom below the crystal.", "The ground state's bands, in r²SCAN+rVV10, touch or overlap only slightly, and that functional can close a real gap."]}, "run_times": {"this_property": ["r²SCAN+rVV10 single point with electric field gradients, 2 runs (6 atoms): 46 s (1,344 k-points) and 1.9 min (2,808 k-points) on 16 vCPUs (Intel Xeon).", "r²SCAN+rVV10 single point (6 atoms, 660 k-points): 13 s on 16 vCPUs (AMD EPYC).", "Together these used 47 vCPU-minutes."]}}